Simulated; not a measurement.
{"formula": "La2PdGa8", "space_group": "P4/mmm", "property": "relaxed structure and formation energy", "method": {"name": "r²SCAN", "program": "dft", "known_error": "On alloys and other crystals with few anions or none in our tests, it missed measured formation enthalpies by 0.05 eV per atom and volumes by 1.5% on average. Its competing phases and elements may have used any of our builds. Put on one zero, their energies agreed within 0.13 meV per atom in nine of ten, but about one magnetic run in fifty ended in another state."}, "notes": ["The hull is built from a list of measured and predicted phases of these elements, in the same method. Most of those were relaxed by a learned potential and then loosely by DFT, which in a few left the potential's cell as it was.", "In our tests the cohesive energies of 22 transition metals missed by 0.4 eV per atom on average, and a compound carries its elements' errors in proportion.", "The states at the Fermi level are averaged over about 0.1 eV.", "A label such as Ga1 counts that element's sites, in the structure's order.", "The formation energy is relative to double hcp La, fcc Pd (ferromagnetic in r²SCAN, unlike the real metal; the moments lower that metal by about 10 meV per Pd atom) and α-Ga.", "Our list of phases has no other structure of this formula, so none was compared."], "structure": {"cell": {"a": 4.438, "c": 11.509}, "sites": [["La", "2g", 0, 0, 0.3056], ["Pd", "1a", 0, 0, 0], ["Ga", "2e", 0, 0.5, 0.5], ["Ga", "2h", 0.5, 0.5, 0.2899], ["Ga", "4i", 0, 0.5, 0.1172]], "relaxed_in": "r²SCAN", "before_relaxation": {"source": "a calculated one from the Open Quantum Materials Database", "space_group": "P4/mmm", "cell": {"a": 4.46, "c": 11.514}, "sites": [["La", "2g", 0, 0, 0.307], ["Pd", "1a", 0, 0, 0], ["Ga", "2e", 0, 0.5, 0.5], ["Ga", "2h", 0.5, 0.5, 0.3073], ["Ga", "4i", 0, 0.5, 0.1203]]}}, "values": {"formation_energy_eV_per_atom": -0.502, "energy_above_hull_meV_per_atom": 156, "cohesive_energy_eV_per_atom": 3.65, "band_gap_eV": 0.0, "states_at_fermi_level_per_eV_per_atom": 0.39, "unenhanced_sommerfeld_coefficient_mJ_per_K2_per_mol_of_atoms": 0.91, "density_g_per_cm3": 6.9, "volume_Å3_per_atom": 20.6, "magnetic_order": "none", "dimensions_of_bonding": 3, "is_polar": false, "nearest_neighbours_Å": {"Pd–Ga": 2.6, "Ga–Ga": 2.7, "La–Ga": 3.1}, "neighbours": {"La": "12 Ga (4 at 3.10, 4 at 3.14 and 4 at 3.15 Å) and 1 Pd at 3.52 Å", "Pd": "8 Ga at 2.60 Å and 2 La at 3.52 Å", "Ga1": "8 Ga (4 at 3.14 and 4 at 3.28 Å) and 4 La at 3.15 Å [cuboctahedron]", "Ga2": "8 Ga (4 at 2.98 and 4 at 3.28 Å) and 4 La at 3.14 Å [cuboctahedron]", "Ga3": "2 Pd at 2.60 Å, 7 Ga (1 at 2.70, 2 at 2.98 and 4 at 3.14 Å) and 2 La at 3.10 Å"}, "lowest_mixture_of_other_formulas": [{"formula": "La2PdGa7", "space_group": "P4mm", "share_of_atoms": 0.606, "formation_energy_eV_per_atom": -0.704, "structure_is_by_analogy": true}, {"formula": "La2PdGa10", "space_group": "I4/mmm", "share_of_atoms": 0.394, "formation_energy_eV_per_atom": -0.587, "structure_is_by_analogy": true}], "energy_above_that_mixture_meV_per_atom": 156}, "notes_on_the_results": {"notes": ["DFT reaches this structure both by itself and after a learned potential has taken the relaxation's first steps. No distortion of lower symmetry was looked for, except any that an order of spins or orbitals brings, so the crystal may be unstable against one.", "No moments survive from a start with parallel spins."]}, "run_times": {"relaxation_and_ground_state": ["The learned potential PET-MAD, first guess at the structure, which DFT may not use (11 atoms): 16 s on 4 vCPUs (AMD EPYC).", "r²SCAN single point, 5 runs (11 atoms): from 13 s (36 k-points, spin-polarised) to 31 s (128 k-points, spin-polarised, light settings) on 4 vCPUs (Intel Xeon), summing to 98 s.", "r²SCAN relaxation (11 atoms, 196 k-points, 5 steps): 20 s on 16 vCPUs (Intel Xeon).", "r²SCAN relaxation (11 atoms, 72 k-points, 6 steps): 21 s on 4 vCPUs (Intel Xeon).", "r²SCAN single point with band energies (11 atoms, 196 k-points, bands at 121 k-points): 14 s on 16 vCPUs (Intel Xeon).", "Together these used 18 vCPU-minutes."]}}